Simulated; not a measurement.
{"formula": "Pa3Sb4", "space_group": "I-43d", "property": "magnetic moments under pressure", "method": {"name": "r²SCAN+rVV10, from cells of slightly less and more volume with the shape and atoms relaxed, at 0 K", "program": "dft", "known_error": "In our tests of r²SCAN on three strongly magnetic metals, the net moment's fall with pressure was within 12% of the measured one in two of them, but three times too small in YFe₂, and in 29 crystals whose d ln m/d ln V was 1 or more, another meta-GGA found no magnetic order in half, and typically differed by a factor of two in the rest."}, "notes": ["The values leave out spin–orbit coupling.", "The remaining notes are on the crystal's structure and ground state.", "Few compounds of Pa have been made, so a missing competing phase is likelier than usual.", "A partly filled 5f shell has several states in r²SCAN, and a calculation can end in one that is up to 0.1 eV per atom above the lowest, with another gap and another ranking of the magnetic orders. In our tests, r²SCAN's volumes for metals with moments on uranium, plutonium or americium ran from 6% too small to 15% too large.", "The ground state's moments on protactinium are the spins alone, without the orbital moments that spin–orbit coupling brings. The real moments on protactinium, and their order, may be quite different, and in many such metals they vanish.", "DFT can miss strong correlation in the 5f bands of protactinium, so the real states at the Fermi level may be quite different.", "r²SCAN+rVV10 can give a metal moments that are too large, or that the real one lacks, and can choose the wrong order."], "caution": "Some of these results are doubtful; see the notes after them.", "values": {"log_moment_slope_with_log_volume": 1.05, "hydrostatic_bulk_modulus_GPa": 82.2}, "structure": {"cell": {"a": 9.157}, "sites": [["Pa", "12a", 0.375, 0, 0.25], ["Sb", "16c", 0.0793, 0.0793, 0.0793]], "relaxed_in": "r²SCAN+rVV10", "starting_structure": "a calculated one from the Materials Project"}, "ground_state": {"method": "r²SCAN+rVV10", "program": "dft", "energy_above_hull_meV_per_atom": 0, "magnetic_order": "ferromagnetic"}, "notes_on_the_results": {"notes": ["With 2% less and more volume (steps of 0.02 in ln V), and the shape and atoms relaxed, in the same magnetic order, the pressure changes by +1.73 and −1.56 GPa, which is a bulk modulus of 82.2 GPa.", "The integral of the spin density's size, which is 0.51 μB per atom, changes by −2.20% when squeezed and by +2.01% when stretched, so d ln m/d ln V is 1.05. The net moment changes by −0.025 and +0.015 μB per formula unit.", "Its elastic constants didn't settle whether the structure is mechanically stable, and these results are for it with its symmetry kept.", "The remaining notes are on the crystal's structure and ground state.", "Spin–orbit coupling takes the ground state's density of states at the Fermi level from 1.41 to 1.78 per eV per atom. So large a change may come from a sharp peak, and is then unreliable."]}, "run_times": {"this_property": ["r²SCAN+rVV10 relaxation in a fixed cell, 3 runs (14 atoms, 7×7×7 k-mesh, spin-polarised): from 1.8 min (1 step) to 2.8 min (3 steps) on 16 vCPUs (AMD EPYC), summing to 7.3 min."]}}